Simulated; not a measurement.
{"formula": "AgAlGe2O6", "space_group": "C2/c", "property": "point defect", "of": {"defect": "Si on Al's site"}, "method": {"name": "r²SCAN supercell at one k-point, searched from several starting structures in PBEsol, relaxed in VASP, given its energies by single points in our DFT code, corrected for its size, and set against HSE06's band edges", "program": "VASP 6.6.1 for the supercells' structures, with our DFT code for their energies, our DFT code for the band edges and the permittivity, and pydefect 0.10.1 for the correction", "known_error": "Twenty donors' levels were 0.15 eV from measured ones on average, but the seven deeper than 0.1 eV were 0.4 off and the worst 1.4; formation energies were 0.5 eV off for Schottky and Frenkel pairs, nearly all in halides, and a like calculation of neutral oxygen vacancies was 0.8 eV off. All those tests but the oxygen vacancies' had VASP's energies for the supercells, and not our DFT code's. The cells weren't relaxed again in our DFT code, which would usually change the energies only slightly."}, "notes": ["Charges from +1 to −1 were calculated, in a supercell of 80 atoms whose images lie 10.2 Å apart. There, at one mean-value k-point, away from Γ, VASP relaxed eleven defect structures with PBEsol, and then, with r²SCAN, the best at each charge that the defect held. A relaxation stops, often at its first step in the second functional, once it is predicted to gain under 4 meV more in the first or 8 meV in the second, and that gain is counted. One that runs out of steps may have up to 50 meV left. The size correction (after Kumagai and Oba) uses a static permittivity of 6.1 to 8.9 by axis.", "The remaining notes are on the crystal's structure and ground state.", "r²SCAN puts Cu's and Ag's filled d levels too high, so such a compound's gap is typically 0.8 to 1.5 eV too narrow, and can close."], "caution": "Some of these results are doubtful; see the notes after them.", "structure": {"cell": {"a": 9.997, "b": 10.932, "c": 5.432, "beta": 112.04}, "sites": [["Ag", "4e", 0, 0.0978, 0.25], ["Al", "4e", 0, 0.7855, 0.25], ["Ge", "8f", 0.1907, 0.417, 0.1875], ["O", "8f", 0.0928, 0.2894, 0.045], ["O", "8f", 0.1233, 0.1125, 0.6932], ["O", "8f", 0.1537, 0.4577, 0.4688]], "relaxed_in": "r²SCAN", "starting_structure": "a calculated one from the Alexandria database"}, "values": {"host_band_gap_eV": 3.24, "stable_charges": [1, -1], "further_charges_may_be_stable": true, "transition_levels": [{"charges": "+1/-1", "above_valence_band_eV": 3.04, "below_conduction_band_eV": 0.21}], "formation_energy_with_fermi_level_at_valence_band_top_eV": {"+1": -0.79, "-1": 5.28}, "formation_energy_with_fermi_level_in_mid_gap_eV": 0.83, "growth_for_these_energies": {"chemical_potentials_from_elements_at_0_K_eV": {"Si": -7.43, "Al": -7.09}, "in_equilibrium_with": ["the phases into which the crystal would decompose, in its place", "elemental Ag", "solid GeO₂ from the Materials Project", "solid AgAlO₂ from the Materials Project", "solid SiO₂ from the Materials Project", "solid Al₂GeO₅ (structure by analogy)"]}}, "ground_state": {"method": "r²SCAN", "program": "our DFT code", "energy_above_hull_meV_per_atom": 75, "magnetic_order": "none"}, "notes_on_the_results": {"notes": ["Aligned by the mean electrostatic potential, HSE06's valence-band top lies 0.90 eV below r²SCAN's, and its conduction-band bottom 0.40 eV above r²SCAN's, whose gap is 1.94 eV with the supercell's settings. Unless it is said below, a deep level stays put while those edges move, so its depth changes by that edge's shift.", "The formation energies and levels are from single points in our DFT code with r²SCAN, at the same k-point, on the structures that VASP relaxed: the perfect cell's and the defect's at charges of +1 and −1. The elements' energies are our DFT code's too, as the chemical potentials are. The structures, the spins, the orbitals that decide which states count and the trapped electron's binding are VASP's. So are r²SCAN's own gap and band edges above.", "The level (+1/−1) is where those two charges cross, but the charge 0 may be stable between them, since the search for a trapped electron found only one that has at most a quarter of its orbital on any one atom, and whose depth this method can't give. The charge of −1 may not be stable at all, since the state at a charge of 0 may lie lower.", "At a charge of +1, it has 4 O at 1.62 to 1.65 Å, where Al had 4 O at 1.73 to 1.77 Å. At a charge of −1, it has 4 O at 1.59 to 1.67 Å, where Al had 4 O at 1.73 to 1.77 Å, and lies 0.3 Å off the site, and 2 O atoms have moved 0.8 to 1.0 Å off their sites.", "By these energies the crystal can't form from O₂ at 1000 K and 1 bar (−1.10 eV for O), so, of the growths that its competing phases allow, the one that needs the least of that gas is taken, whether or not it is the best. These energies put the crystal 75 meV per atom above its competing phases of other formulas, so it is taken as level with them, which narrows the chemical potentials' range or fixes them.", "At a charge of −1 the extra electrons spread widely from each of the search's usual starting structures that settled in PBEsol, whose conduction band lies too low. So four distorted starting structures were relaxed again at a k-point where that band lies 0.79 eV higher. The lowest structure that kept those electrons localised was relaxed in r²SCAN at the usual k-point, and kept them there too.", "These further numbers aren't settled. At a charge of 0 the search for a trapped electron found one that is bound by 0.03 eV, but only 23% of it lies on its leading atom. The distortion that traps the electron costs 1.06 eV, so that its light would peak at 2.15 eV.", "With the Fermi level less than 0.79 eV above the valence-band top its energy is below zero, so it would form until it had pushed the Fermi level back. No growth is in equilibrium with so unstable a crystal. Its own atoms' chemical potentials are on average 0.07 eV higher than those that are used, and one element's may be many times that, which would shift the formation energies, but not the levels.", "Only the nearest neighbours are listed, so longer bonds may be left out. HSE06 often makes so wide a gap too narrow, by a few tenths of an eV or, in the widest, by over 2 eV, so levels may lie further from one edge or both than is given, and one just inside the true gap may be missed. The edges' error also passes into the formation energies of charged states, and of those with a shallow or localised carrier."]}, "run_times": {"this_property": ["Our DFT code, r²SCAN single point (20 atoms, 36 k-points): 11 s on 4 vCPUs (AMD EPYC).", "Our DFT code, HSE06 single point with band energies (20 atoms, 36 k-points, bands at 1 k-point): 84 s on 16 vCPUs (AMD EPYC).", "Our DFT code, r²SCAN single point with band energies (20 atoms, 75 k-points, bands at 4 k-points): 15 s on 4 vCPUs (AMD EPYC).", "Our DFT code, r²SCAN DFPT Γ-point phonons, permittivity and Born charges with their ground state (20 atoms, 60 k-points, further k-points of its own for the field's response): 91 s on 16 vCPUs (AMD EPYC).", "pydefect, finite-size charge corrections, 15 runs: 2 to 4 s each on 4 vCPUs (AMD EPYC), summing to 34 s.", "Our DFT code, r²SCAN single point, 3 runs (80 atoms, 1 k-point): from 20 s to 26 s (both of those: charged cell) on 4 vCPUs (Intel Xeon), summing to 69 s.", "Its runs, timed or not, include those on the perfect crystal, and any on an element, but not those behind its hull of competing phases."]}}